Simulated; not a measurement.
{"material": "GaN with Mg on 6.25% of the cation sites and compensating vacancies on 2.08% of the N sites, stress-free", "series": ["Wurtzites with 3 Mg on cation sites and 1 anion vacancy, in a cell of 48 formula units, stress-free: the host changes", "GaN with 3 X on cation sites and 1 anion vacancy, in a cell of 48 formula units, stress-free: the element X changes", "GaN with 3n Mg on cation sites and n anion vacancies, in a cell of 48 formula units, stress-free: the number n changes"], "method": "Plane-wave PAW DFT in our DFT code, with static nuclei, in a neutral periodic cell of 48 formula units, Ga45Mg3N47. Structures were searched with the learned potential PET-MAD, which also proposed the steps, and relaxed on r²SCAN+rVV10's forces at the k-point (¼, ¼, ¼). Values in r²SCAN, PBEsol and LDA are each relaxed again in that functional, on its own lattice, and HSE06's are single points on the r²SCAN+rVV10 structures. Energies, gaps and charges are taken on four k-points that include Γ, after a search for lower electronic states, which also tries spin in the main method, and in the others if the gap is narrow. A gap is between the last filled and the first empty level there, a defect's included. The smooth cutoff is centred at 570 eV, or 510 eV in HSE06. The cell's size and c/a are free, and it keeps its hexagonal shape. The cations are in one fixed quasi-random arrangement. Coordinations are Hoppe's effective ones, with their weighted bond lengths. The dopants' and vacancies' sites aren't searched again in the reversed state, so it can differ in energy. Uniform reversal is a climbing elastic band on which the columns of atoms along c are held in step. The atoms are otherwise free. A barrier is its top over the starting state. That top wasn't tested for a second unstable direction, so a lower way may lie beside it. The polarisation is half the charge that a reversal moves along c, by Berry phases. Those phases, and the images' and the reversed state's energies, are at (¼, ¼, ¼). The steepest slope is the field along c at which the band's own path would run downhill throughout. Nothing is relaxed in a field, so it only estimates the intrinsic coercive field. Real films switch by nuclei and moving walls, at lower fields. The free path holds no atoms, and its barrier depends on the cell's size. It was searched with PET-MAD, on which its way between the saddles rests. The other methods have only the saddle that is highest in the main one.", "known_errors": ["The checks against measurements give mean differences, for r²SCAN+rVV10 unless another method is named. Our marks were set beforehand. A value's is in brackets, and changes between compositions or stresses have to be within 50% of their size, with 80% going the right way.", "The polarisation, against the remanent one of AlScN, AlBN, AlYN, AlGdN, GaScN and ZnMgO films: 7% off on 15 values (mark 10%); the changes are 37% off; 6 of 6 go the right way. This met our marks.", "The steepest slope of a uniform reversal's energy against its polarisation, in stress-free cells, against alloy films' coercive fields: 4.0 times as large on 9 values (mark 50%). This missed our marks. In clamped AlScN it's 6 times. Films switch by nuclei and moving walls.", "That slope's relative changes, against those of coercive fields: the changes are 39% off; 12 of 14 go the right way. This met our marks.", "Barriers have no measured values. Other dopants weren't checked, nor the effects of vacancies.", "VASP's r²SCAN+rVV10 differs by 1% on 6 barriers (of 228 meV per formula unit on average).", "In undoped crystals, on 24 barriers (of 409 meV per formula unit on average), the differences from the RPA are 3% for r²SCAN+rVV10, 4% for r²SCAN, 8% for PBEsol, 4% for LDA and 2% for HSE06.", "The free path is searched twice, the second time harder, and the lower sound one is kept. ", "Our DFT code warns that the Berry phases' mesh is coarse, but 2×2×4 k-points changed 7 polarisations by 0.2% at most.", "Another quasi-random arrangement of the dopants changed 12 uniform barriers by 4% on average, and 19 meV per formula unit at most."], "starting_state": {"r²SCAN+rVV10": {"a_A": 3.196, "c_A": 5.187, "c_over_a": 1.623, "mean_u": 0.3769, "least_and_most_buckling_of_a_column_A": [0.44, 0.71], "volume_per_cation_site_A3": 22.95, "by_element": {"Ga": {"coordination": 3.9, "bond_A": 1.941, "bader_charge_e": 1.65}, "Mg": {"coordination": 3.6, "bond_A": 2.019, "bader_charge_e": 1.69}, "N": {"coordination": 4.0, "bond_A": 1.945, "bader_charge_e": -1.69}}}, "gap_eV": {"r²SCAN+rVV10": 1.13, "HSE06": 1.86}}, "uniform_reversal": {"by the layered hexagonal structure": {"motion": "Each buckled layer flattens, and buckles the other way.", "barrier_meV_per_formula_unit": {"r²SCAN+rVV10": 419.5, "r²SCAN": 427.5, "PBEsol": 400.7, "LDA": 416.0, "HSE06": 424.8}, "polarisation_uC_per_cm2": {"r²SCAN+rVV10": 129.8, "r²SCAN": 129.2, "PBEsol": 129.5, "LDA": 132.2}, "steepest_slope_as_a_field_there_and_back_MV_per_cm": {"r²SCAN+rVV10": [41.1, 42.4], "r²SCAN": [41.5, 42.9], "PBEsol": [39.4, 40.8], "LDA": [40.9, 42.3]}, "reversed_state's_energy_meV_per_formula_unit": {"r²SCAN+rVV10": -1.2, "r²SCAN": -1.9, "PBEsol": -1.0, "LDA": -0.1}, "r²SCAN+rVV10": {"anions'_mean_travel_against_the_cations_A": 1.271, "effective_charge_of_an_anion_over_that_travel_e": -2.99, "images": {"charge_switched_uC_per_cm2": [0.0, 5.7, 14.8, 30.0, 55.5, 91.2, 132.1, 170.6, 204.1, 228.6, 244.1, 253.7, 259.7], "energy_meV_per_formula_unit": [0.0, 19.4, 72.7, 155.8, 265.1, 373.5, 420.1, 377.4, 274.3, 165.2, 78.8, 20.7, -1.2], "largest_force_left_eV_per_A": 0.07}}, "top": {"r²SCAN+rVV10": {"a_A": 3.334, "c_A": 4.624, "c_over_a": 1.387, "mean_u": 0.5005, "least_and_most_buckling_of_a_column_A": [-0.01, 0.11], "volume_per_cation_site_A3": 22.26, "by_element": {"Ga": {"coordination": 3.7, "bond_A": 1.953, "bader_charge_e": 1.69}, "Mg": {"coordination": 4.0, "bond_A": 2.057, "bader_charge_e": 1.7}, "N": {"coordination": 3.7, "bond_A": 1.957, "bader_charge_e": -1.73}}}, "gap_eV": {"r²SCAN+rVV10": 0.89, "HSE06": 1.58}}}}, "lowest_free_path_found": {"search": "PET-MAD relaxed 10 paths, towards 1 reversed state. The one that was kept, by its r²SCAN+rVV10 top, began as the route by the layered hexagonal structure, taken by single columns. It has 21 high summits in PET-MAD, of which r²SCAN+rVV10 refined 1.", "barrier_meV_per_formula_unit": {"r²SCAN+rVV10": 100.2, "r²SCAN": 94.4, "PBEsol": 94.2, "LDA": 101.4, "HSE06": 90.7}, "r²SCAN+rVV10": {"barrier_eV_per_cell": 4.81, "barrier_over_the_lowest_uniform_one": 0.24, "columns_at_the_top": {"under a fifth of the way": 8, "on their way": 2, "over four fifths of the way": 14}}, "top": {"r²SCAN+rVV10": {"a_A": 3.21, "c_A": 5.264, "c_over_a": 1.64, "mean_u": 0.5325, "least_and_most_buckling_of_a_column_A": [-0.72, 0.76], "volume_per_cation_site_A3": 23.49, "by_element": {"Ga": {"coordination": 3.9, "bond_A": 1.937, "bader_charge_e": 1.66}, "Mg": {"coordination": 3.9, "bond_A": 2.044, "bader_charge_e": 1.7}, "N": {"coordination": 3.9, "bond_A": 1.942, "bader_charge_e": -1.7}}}, "gap_eV": {"r²SCAN+rVV10": 1.23, "HSE06": 2.02}}}, "changes": {"from": "GaN, stress-free", "the barrier to uniform reversal by the layered hexagonal structure, in meV per formula unit": {"r²SCAN+rVV10": -70.7, "r²SCAN": -67.9, "PBEsol": -67.4, "LDA": -71.0, "HSE06": -64.9, "methods_agree_on_the_sign": "yes"}, "the barrier on the lowest free path found, in meV per formula unit": {"r²SCAN+rVV10": -26.0, "r²SCAN": -25.6, "PBEsol": -24.3, "LDA": -25.2, "HSE06": -25.7, "methods_agree_on_the_sign": "yes"}, "the polarisation that reverses by the layered hexagonal structure, in μC/cm²": {"r²SCAN+rVV10": -4.4, "r²SCAN": -4.3, "PBEsol": -4.2, "LDA": -4.4, "methods_agree_on_the_sign": "yes"}}, "r²SCAN+rVV10_structure_at_the_top_by_the_layered_hexagonal_structure": {"cell_A": [[10.002, 0.0, 0.0], [0.0, 11.55, 0.0], [0.0, 0.0, 9.247]], "fractional_positions": {"Ga": "0.0017 0.9996 0.9702; 0.1693 0.2493 0.9696; 0.0016 0.1679 0.2132; 0.1685 0.4171 0.2133; 0.0045 0.0040 0.4681; 0.1672 0.2532 0.4691; 0.0007 0.1679 0.7251; 0.1648 0.4166 0.7254; 0.9978 0.4998 0.9700; 0.1662 0.7519 0.9692; 0.0005 0.6652 0.2229; 0.1675 0.9163 0.2214; 0.0021 0.4962 0.4687; 0.1634 0.7486 0.4691; 0.9991 0.6648 0.7158; 0.1661 0.9167 0.7170; 0.3337 0.9999 0.9697; 0.4987 0.2495 0.9591; 0.3343 0.1671 0.2256; 0.4977 0.4145 0.2260; 0.4979 0.2480 0.4793; 0.3326 0.1634 0.7131; 0.3355 0.5005 0.9592; 0.4967 0.7525 0.9730; 0.3309 0.6638 0.2226; 0.4987 0.9194 0.2321; 0.3307 0.4976 0.4799; 0.4802 0.7592 0.4649; 0.3299 0.6671 0.7161; 0.5007 0.9179 0.7060; 0.6654 0.9976 0.9703; 0.8319 0.2500 0.9691; 0.6644 0.1681 0.2134; 0.8338 0.4144 0.2258; 0.6690 0.0041 0.4683; 0.8362 0.2433 0.4688; 0.6667 0.1645 0.7248; 0.8350 0.4171 0.7118; 0.6657 0.4972 0.9678; 0.8356 0.7519 0.9733; 0.8345 0.9205 0.2240; 0.6673 0.4787 0.4684; 0.8553 0.7634 0.4656; 0.6683 0.6689 0.7371; 0.8342 0.9194 0.7147", "Mg": "0.3291 0.0018 0.4688; 0.5008 0.4174 0.7131; 0.6663 0.6662 0.2066", "N": "0.0008 0.0017 0.2145; 0.1669 0.2508 0.2169; 0.0036 0.1672 0.4713; 0.1656 0.4176 0.4681; 0.0003 0.0009 0.7255; 0.1668 0.2506 0.7234; 0.9997 0.1675 0.9687; 0.1665 0.4178 0.9722; 0.9990 0.4997 0.2145; 0.1657 0.7478 0.2129; 0.0036 0.6607 0.4728; 0.1581 0.9103 0.4669; 0.9991 0.4995 0.7259; 0.1635 0.7507 0.7269; 0.9951 0.6681 0.9677; 0.1668 0.9168 0.9730; 0.3334 0.0003 0.2158; 0.4996 0.2498 0.2169; 0.3308 0.1736 0.4706; 0.4937 0.4130 0.4698; 0.3326 0.9966 0.7242; 0.5006 0.2422 0.7231; 0.3337 0.1661 0.9698; 0.5038 0.4187 0.9717; 0.3339 0.5001 0.2169; 0.4960 0.7505 0.2462; 0.3252 0.6641 0.4731; 0.5077 0.9201 0.4716; 0.3255 0.5036 0.7241; 0.5044 0.7465 0.6917; 0.3366 0.6689 0.9673; 0.5003 0.9128 0.9684; 0.6667 0.0001 0.2152; 0.8339 0.2489 0.2155; 0.6671 0.1681 0.4683; 0.8413 0.4081 0.4698; 0.6681 0.9984 0.7251; 0.8324 0.2505 0.7240; 0.6665 0.1649 0.9714; 0.8285 0.4185 0.9696; 0.6675 0.4978 0.2507; 0.8357 0.7526 0.2488; 0.8368 0.9270 0.4704; 0.6764 0.5112 0.6861; 0.8296 0.7509 0.6901; 0.6668 0.6672 0.9601; 0.8335 0.9130 0.9701"}}, "run_times": ["one route's r²SCAN+rVV10 relaxations and elastic bands in our DFT code, with starts and steps from PET-MAD (95 atoms): 973 s on 8 vCPUs (AMD EPYC).", "a search for paths with PET-MAD, and its r²SCAN+rVV10 saddles in our DFT code, 2 runs (95 atoms): 1,888 to 3,909 s each on 16 vCPUs (AMD EPYC, Intel Xeon).", "r²SCAN+rVV10 single points in our DFT code, with a search for lower electronic states and Bader charges (95 atoms): 1,735 s on 8 vCPUs (Intel Xeon).", "the phases, bands and saddle relaxed again in r²SCAN, in our DFT code, with steps from PET-MAD (95 atoms): 732 s on 8 vCPUs (AMD EPYC).", "r²SCAN single points in our DFT code, with a search for lower electronic states (95 atoms): 442 s on 8 vCPUs (Intel Xeon).", "the phases, bands and saddle relaxed again in PBEsol, in our DFT code, with steps from PET-MAD (95 atoms): 374 s on 8 vCPUs (Intel Xeon).", "PBEsol single points in our DFT code, with a search for lower electronic states (95 atoms): 358 s on 8 vCPUs (Intel Xeon).", "the phases, bands and saddle relaxed again in LDA, in our DFT code, with steps from PET-MAD (95 atoms): 523 s on 8 vCPUs (Intel Xeon).", "LDA single points in our DFT code, with a search for lower electronic states (95 atoms): 759 s on 8 vCPUs (Intel Xeon).", "HSE06 single points in our DFT code, with a search for lower electronic states (95 atoms): 5,400 s on 16 vCPUs (AMD EPYC).", "r²SCAN+rVV10 single points in our DFT code, with a search for lower electronic states and Berry phases (95 atoms): 363 s on 8 vCPUs (Intel Xeon).", "r²SCAN single points in our DFT code, with a search for lower electronic states and Berry phases (95 atoms): 305 s on 8 vCPUs (AMD EPYC 9755).", "PBEsol single points in our DFT code, with a search for lower electronic states and Berry phases (95 atoms): 215 s on 8 vCPUs (Intel Xeon).", "LDA single points in our DFT code, with a search for lower electronic states and Berry phases (95 atoms): 122 s on 8 vCPUs (AMD EPYC)."]}